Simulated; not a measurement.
{"material": "amorphous SiO₂/largely crystalline HfO₂ with an oxide layer of 50% Na and 50% Ti", "family": "dipole layers between amorphous silica and largely crystalline hafnia", "design": {"dopant": "Ti", "codopant": "Na", "share": 50}, "added_cations_1e14_per_cm2": {"Na": 3.63, "Ti": 3.63}, "method": "Learned potentials made this structure. NEP89 quenched the two films, and PET-MAD relaxed them, and then, with every mass set to 25 u, melted the middle of the stack at 5000 K, held it at 3200 K for 4.5 ps, cooled it to 1400 K in 9 ps and then to 100 K, and relaxed it. r²SCAN at 500 eV (PAW, Γ point, dipole correction) then relaxed it for up to 12 steps, towards 0.12 eV/Å. Atoms tagged 0 stayed where the potentials put them, and those tagged 2 moved as one body. The undoped stacks' and crystalline oxides' values were calculated beforehand in the DFT code, with the same PAW files. A threshold shift is the vacuum step of a blank, which is the same stack with a layer of HfO₂, less this stack's.", "check_against_measurements": "This method missed its check: for six elements, differences between mean shifts were 0.32 V off, where 0.25 was allowed and predicting no change gives 0.44. That supports a large change's direction, and not its size. The other quantities are unchecked. No measured shift was compared for Na. Measured with Ti alone, in other stacks: about +0.25 V for 1 nm of its oxide (Maeng et al., Applied Physics Letters 96, 082905, 2010).", "limits": "There is no silicon channel, gate metal or fixed charge, and the layer was put at the interface by hand. The potentials have no explicit long-range electrostatics. PET-MAD's energies favour large dipoles more than r²SCAN's do, so it probably exaggerates differences between layers. The slab's free faces can set its gap. The melt's height is fixed by an assumed volume for each oxide, which the added thickness mostly repeats.", "note": "This is one small glass. Its step scatters from glass to glass by 0.6 to 1.2 V, depending on the layer, so only the mean of many is a prediction. A state's shares are as the DFT code divides it among the atoms, and another division would give other shares.", "zero_of_the_shifts": "The blank only adds HfO₂ to HfO₂, which should shift nothing, yet its vacuum step lies 0.26 ± 0.05 V from that of the stack with no layer, for an unknown cause. So the zero of these shifts is unsure by about that much, and those from the blank were mostly more negative than the measured ones.", "threshold_shift_of_all_cells_V": {"mean": -0.97, "standard_error": 0.075, "cells": 127, "mean_from_the_stack_with_no_layer": -0.704}, "r2SCAN": {"vacuum_step_hafnia_less_silica_eV": -1.595, "slab_gap_eV": 2.484, "highest_filled_state_shares": {"O": 0.94, "Si": 0.05, "Hf": 0.0, "Na": 0.02, "Ti": 0.0}, "lowest_empty_state_shares": {"O": 0.22, "Si": 0.01, "Hf": 0.01, "Na": 0.0, "Ti": 0.75}, "threshold_shift_V": -0.329, "largest_force_left_eV_per_angstrom": 0.063, "dopants": {"Na": {"effective_coordination_number": 3.13, "oxygen_bond_angstrom": 2.376, "share_of_its_oxygens_on_Si": 0.83, "share_of_its_oxygens_on_Hf": 0.5}, "Ti": {"effective_coordination_number": 4.53, "oxygen_bond_angstrom": 1.875, "share_of_its_oxygens_on_Si": 0.5, "share_of_its_oxygens_on_Hf": 0.5}}, "Si_O_Si_bridges": 38, "oxygens_on_one_Si": 20, "O_O_bonds": 0}, "structure_from_the_learned_potentials": {"cell_angstrom": [10.5, 10.5, 29.0], "elements": "O O O O O Si O Si O O O O Si O Si O Si O Si O O O O Si O Si Si Si O Si O O O Si O Si Si O Si Si O O Si O O Si O Si O O O O O O O Si Si O O O O Si O O O O O O Si O O Si O O O O Hf O Hf Hf Hf Hf O O O O O O O Hf O O O O O O Hf O Hf Hf O O O O O O Hf O O O O Hf O Hf O O O Hf O Hf O O O O Hf O O O O O Hf Hf Hf O O Hf Hf O O Hf O Hf Hf Hf Na O Na Na O O O O O O Ti Ti Ti O O Na Ti O", "tags": "111010001010100110011111111010010001111111010010001100111010000001000010112111222221212221211121221211112122112121212222221122122212111112112112111111111111111111", "positions_angstrom": [[4.144, 1.774, 10.469], [2.71, 7.556, 9.978], [5.69, 3.18, 11.962], [7.817, 4.798, 8.239], [1.332, 5.441, 10.837], [1.522, 1.25, 6.488], [5.402, 3.393, 7.982], [4.64, 0.647, 6.619], [8.301, 1.784, 11.518], [2.52, 8.545, 5.668], [4.203, 4.389, 10.072], [1.077, 5.396, 6.969], [4.378, 0.415, 9.671], [9.558, 6.74, 8.2], [8.636, 4.002, 7.083], [9.383, 0.966, 9.297], [0.135, 9.077, 12.411], [3.071, 0.876, 6.374], [10.462, 2.067, 8.842], [1.044, 9.745, 13.589], [9.154, 4.721, 17.668], [7.999, 6.908, 10.252], [3.444, 1.385, 14.405], [0.204, 4.302, 10.922], [1.936, 0.086, 16.274], [8.103, 7.282, 11.854], [6.47, 9.62, 11.546], [1.106, 8.886, 6.386], [10.22, 3.955, 12.433], [4.436, 5.568, 5.987], [0.708, 10.421, 5.925], [0.577, 2.861, 10.152], [4.964, 9.688, 5.986], [10.241, 6.297, 6.781], [1.336, 2.779, 5.883], [4.097, 2.413, 15.511], [4.175, 3.22, 11.251], [10.28, 10.434, 11.523], [10.15, 5.189, 16.419], [8.955, 0.494, 10.763], [0.932, 7.928, 11.663], [9.428, 4.822, 10.114], [2.011, 4.146, 6.515], [7.824, 9.858, 10.672], [1.316, 8.785, 8.012], [4.153, 4.334, 8.467], [5.536, 1.812, 16.138], [5.995, 3.208, 6.458], [0.04, 7.7, 6.003], [4.352, 5.691, 7.608], [9.16, 8.333, 12.584], [8.22, 5.903, 12.679], [7.597, 3.036, 6.352], [9.241, 5.176, 6.113], [2.909, 10.225, 9.573], [2.105, 6.83, 11.311], [3.908, 7.778, 15.938], [9.753, 3.099, 7.824], [6.644, 8.081, 12.129], [5.626, 4.54, 5.593], [3.855, 8.33, 7.907], [4.02, 8.399, 6.277], [4.667, 7.1, 5.541], [5.421, 1.825, 5.854], [1.115, 1.322, 8.033], [5.244, 9.836, 10.533], [2.792, 3.655, 7.868], [5.012, 0.698, 8.204], [2.661, 8.774, 8.929], [3.067, 4.83, 5.473], [2.991, 3.359, 12.257], [8.626, 5.834, 9.169], [0.212, 2.558, 17.858], [5.554, 3.012, 19.226], [2.18, 2.011, 23.526], [3.909, 5.55, 18.032], [3.921, 9.509, 19.4], [7.445, 7.753, 17.872], [7.43, 8.409, 23.099], [2.178, 5.822, 22.003], [0.43, 8.41, 23.101], [0.43, 3.158, 23.101], [7.43, 6.936, 21.711], [0.452, 7.842, 18.064], [0.429, 9.66, 21.516], [2.574, 6.882, 15.998], [0.43, 1.687, 21.711], [5.681, 7.264, 23.525], [0.43, 4.41, 21.518], [5.599, 6.76, 18.07], [9.178, 9.703, 23.472], [5.595, 8.269, 19.518], [2.318, 8.276, 19.571], [0.112, 0.194, 18.007], [9.179, 2.011, 23.524], [9.158, 8.331, 19.734], [3.93, 8.409, 23.102], [7.429, 1.686, 21.71], [5.883, 1.344, 18.117], [5.679, 5.822, 22.003], [3.087, 6.553, 12.496], [2.053, 5.524, 19.82], [5.808, 5.544, 19.853], [6.584, 5.024, 17.505], [2.179, 7.262, 23.527], [7.559, 0.167, 17.952], [5.678, 0.573, 22.0], [9.179, 7.262, 23.526], [4.004, 0.512, 18.046], [2.105, 0.298, 19.783], [3.927, 4.408, 21.52], [0.47, 9.355, 19.456], [7.429, 9.66, 21.515], [2.221, 6.798, 18.062], [3.928, 9.659, 21.518], [3.029, 2.664, 16.687], [2.177, 9.704, 23.475], [2.179, 0.574, 22.001], [0.43, 6.937, 21.712], [9.18, 0.574, 22.0], [5.679, 2.013, 23.526], [5.679, 4.454, 23.477], [7.58, 2.64, 17.621], [10.291, 4.408, 15.021], [7.429, 3.158, 23.101], [3.93, 1.686, 21.712], [9.102, 2.927, 19.689], [3.929, 6.935, 21.715], [7.427, 4.409, 21.518], [2.176, 4.453, 23.478], [7.467, 4.16, 19.217], [9.18, 5.823, 22.002], [7.402, 9.313, 19.456], [5.764, 0.26, 19.893], [9.112, 0.346, 19.937], [1.958, 1.388, 17.908], [3.857, 4.194, 19.467], [9.179, 4.452, 23.474], [2.245, 3.015, 19.307], [6.664, 3.749, 15.93], [5.68, 9.704, 23.474], [0.359, 4.084, 19.245], [9.197, 6.901, 18.241], [3.93, 3.158, 23.102], [1.533, 1.693, 11.994], [0.966, 5.198, 17.459], [2.347, 4.878, 13.855], [7.612, 7.386, 15.32], [9.144, 5.574, 19.854], [7.708, 5.124, 15.016], [3.93, 8.203, 17.601], [9.609, 6.693, 16.218], [7.734, 2.869, 14.052], [3.809, 9.003, 14.897], [2.512, 10.28, 14.702], [9.188, 1.454, 18.434], [6.904, 2.024, 12.626], [6.378, 0.258, 12.717], [4.823, 3.819, 15.025], [5.172, 6.271, 12.963], [8.891, 4.459, 13.734], [5.357, 7.053, 15.921]]}, "structure_after_r2SCAN": {"cell_angstrom": [10.5, 10.5, 29.0], "elements": "O O O O O Si O Si O O O O Si O Si O Si O Si O O O O Si O Si Si Si O Si O O O Si O Si Si O Si Si O O Si O O Si O Si O O O O O O O Si Si O O O O Si O O O O O O Si O O Si O O O O Hf O Hf Hf Hf Hf O O O O O O O Hf O O O O O O Hf O Hf Hf O O O O O O Hf O O O O Hf O Hf O O O Hf O Hf O O O O Hf O O O O O Hf Hf Hf O O Hf Hf O O Hf O Hf Hf Hf Na O Na Na O O O O O O Ti Ti Ti O O Na Ti O", "tags": "111010001010100110011111111010010001111111010010001100111010000001000010112111222221212221211121221211112122112121212222221122122212111112112112111111111111111111", "positions_angstrom": [[4.097, 1.789, 10.443], [2.69, 7.57, 9.994], [5.641, 3.168, 11.951], [7.817, 4.798, 8.239], [1.337, 5.392, 10.842], [1.522, 1.25, 6.488], [5.402, 3.393, 7.982], [4.64, 0.647, 6.619], [8.226, 1.73, 11.478], [2.52, 8.545, 5.668], [4.197, 4.403, 10.07], [1.077, 5.396, 6.969], [4.326, 0.432, 9.646], [9.558, 6.74, 8.2], [8.636, 4.002, 7.083], [9.349, 0.97, 9.247], [-0.028, 8.978, 12.312], [3.071, 0.876, 6.374], [10.462, 2.067, 8.842], [0.811, 9.615, 13.538], [8.778, 4.54, 17.537], [7.931, 6.902, 10.193], [3.092, 1.286, 14.264], [0.177, 4.283, 10.936], [1.604, -0.077, 16.177], [7.962, 7.216, 11.795], [6.388, 9.565, 11.476], [1.106, 8.886, 6.386], [10.11, 3.942, 12.418], [4.436, 5.568, 5.987], [0.708, 10.421, 5.925], [0.548, 2.838, 10.173], [4.964, 9.688, 5.986], [10.241, 6.297, 6.781], [1.336, 2.779, 5.883], [3.753, 2.3, 15.381], [4.131, 3.227, 11.237], [10.173, 10.345, 11.433], [9.793, 5.021, 16.327], [8.87, 0.458, 10.681], [0.777, 7.843, 11.557], [9.431, 4.84, 10.113], [2.011, 4.146, 6.515], [7.727, 9.828, 10.585], [1.316, 8.785, 8.012], [4.153, 4.334, 8.467], [5.175, 1.658, 15.988], [5.995, 3.208, 6.458], [0.04, 7.7, 6.003], [4.352, 5.691, 7.608], [9.01, 8.254, 12.53], [8.022, 5.822, 12.587], [7.597, 3.036, 6.352], [9.241, 5.176, 6.113], [2.863, 10.244, 9.543], [2.041, 6.821, 11.295], [3.554, 7.609, 15.79], [9.753, 3.099, 7.824], [6.514, 8.025, 12.044], [5.626, 4.54, 5.593], [3.855, 8.33, 7.907], [4.02, 8.399, 6.277], [4.667, 7.1, 5.541], [5.421, 1.825, 5.854], [1.115, 1.322, 8.033], [5.154, 9.822, 10.494], [2.792, 3.655, 7.868], [5.012, 0.698, 8.204], [2.661, 8.774, 8.929], [3.067, 4.83, 5.473], [2.948, 3.39, 12.24], [8.626, 5.834, 9.169], [-0.17, 2.392, 17.73], [5.155, 2.839, 19.055], [1.77, 1.816, 23.371], [3.518, 5.388, 17.892], [3.537, 9.334, 19.243], [7.05, 7.589, 17.724], [7.02, 8.214, 22.944], [1.768, 5.628, 21.849], [0.019, 8.215, 22.946], [0.02, 2.964, 22.946], [7.02, 6.741, 21.556], [0.055, 7.655, 17.943], [0.019, 9.466, 21.362], [2.202, 6.736, 15.833], [0.02, 1.493, 21.556], [5.271, 7.069, 23.37], [0.02, 4.216, 21.363], [5.213, 6.579, 17.923], [8.767, 9.508, 23.317], [5.196, 8.082, 19.381], [1.934, 8.106, 19.416], [-0.286, 0.02, 17.848], [8.768, 1.816, 23.37], [8.756, 8.156, 19.59], [3.52, 8.214, 22.947], [7.018, 1.491, 21.556], [5.498, 1.17, 17.96], [5.269, 5.628, 21.848], [2.991, 6.61, 12.525], [1.66, 5.351, 19.678], [5.413, 5.357, 19.695], [6.226, 4.86, 17.351], [1.769, 7.067, 23.372], [7.159, -0.015, 17.799], [5.268, 0.378, 21.846], [8.769, 7.067, 23.371], [3.623, 0.358, 17.912], [1.705, 0.12, 19.623], [3.517, 4.214, 21.365], [0.072, 9.182, 19.3], [7.019, 9.465, 21.36], [1.839, 6.64, 17.915], [3.517, 9.464, 21.363], [2.688, 2.529, 16.57], [1.767, 9.509, 23.32], [1.769, 0.379, 21.847], [0.02, 6.742, 21.557], [8.769, 0.379, 21.845], [5.269, 1.818, 23.371], [5.269, 4.26, 23.322], [7.207, 2.469, 17.474], [9.971, 4.214, 14.96], [7.019, 2.963, 22.946], [3.52, 1.492, 21.557], [8.708, 2.742, 19.551], [3.519, 6.74, 21.56], [7.017, 4.215, 21.363], [1.766, 4.259, 23.323], [7.071, 3.979, 19.074], [8.77, 5.628, 21.847], [6.997, 9.129, 19.301], [5.372, 0.078, 19.735], [8.72, 0.159, 19.777], [1.581, 1.231, 17.769], [3.465, 4.02, 19.312], [8.769, 4.257, 23.32], [1.858, 2.841, 19.176], [6.354, 3.593, 15.779], [5.27, 9.509, 23.319], [-0.021, 3.907, 19.12], [8.792, 6.732, 18.113], [3.519, 2.963, 22.947], [1.529, 1.674, 12.045], [0.604, 5.025, 17.349], [2.229, 4.91, 13.852], [7.263, 7.265, 15.222], [8.735, 5.396, 19.71], [7.359, 4.994, 14.838], [3.558, 8.028, 17.45], [9.244, 6.516, 16.097], [7.577, 2.701, 14.037], [3.541, 8.888, 14.813], [2.242, 10.152, 14.618], [8.801, 1.288, 18.287], [6.805, 1.926, 12.569], [6.3, 0.168, 12.68], [4.501, 3.701, 14.916], [5.068, 6.096, 12.926], [8.651, 4.35, 13.645], [4.985, 6.852, 15.777]]}, "run_times": ["melt and quench of 2 cells with the learned potential PET-MAD, 64 runs (162 atoms): 1,758 to 5,861 s each on 4 vCPUs (AMD EPYC, Intel Xeon).", "r²SCAN relaxation, 127 runs (162 atoms): 90 to 885 s each on 16 vCPUs (AMD EPYC, Intel Xeon).", "HSE06 single point, 4 runs (162 atoms): 445 to 780 s each on 16 vCPUs (AMD EPYC, Intel Xeon)."]}